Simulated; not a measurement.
{"formula": "Na3Cd4F12", "space_group": "Im-3", "property": "Bader charges", "method": {"name": "r²SCAN, with Bader's analysis of the density", "program": "our DFT code", "known_error": "In our tests on over 100 crystals, our DFT code's and VASP's mean charges of an element differed by 0.01 e in the median, and by about 0.3 e at most, in perchlorates, where our DFT code's match a calculation with all the electrons."}, "notes": ["A Bader charge is not an oxidation state: in a salt it's usually smaller, and in an alloy it also counts how the atoms share the space.", "Our own script averages the atoms' charges, and gives any maximum of the density on a bond between two like atoms of a non-metal or metalloid to those atoms.", "Electrons between the atoms, as in an electride, count as an atom's unless the density has a maximum there."], "caution": "The crystal's structure or ground state is in some doubt; see the notes after the results.", "values": {"mean_charges_e": {"Na": 0.91, "Cd": 1.56, "F": -0.75}, "mean_basin_volumes_Å3": {"Na": 8.9, "Cd": 14.0, "F": 16.0}}, "structure": {"cell": {"a": 8.317}, "sites": [["Na", "6b", 0, 0.5, 0.5], ["Cd", "8c", 0.25, 0.25, 0.25], ["F", "24g", 0, 0.1985, 0.3144]], "relaxed_in": "r²SCAN", "starting_structure": "a calculated one from the Alexandria database"}, "ground_state": {"method": "r²SCAN", "program": "our DFT code", "energy_above_hull_meV_per_atom": 47, "magnetic_order": "none"}, "notes_on_the_results": {"notes": ["The basins leave out 4% of the cell, where the density is under 0.001 electrons per bohr³.", "The remaining notes are on the crystal's structure and ground state.", "By the formula's charges, its anions' p bands have holes, which r²SCAN tends to spread too far. A real crystal would probably trap those, on single anions or between two, and so have a gap."]}, "run_times": {"this_property": ["Our DFT code, r²SCAN single point with Bader charges (19 atoms, 7×7×7 k-mesh): 25 s on 4 vCPUs (Intel Xeon)."]}}